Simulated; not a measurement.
{"formula": "Ba2SrSbO6", "space_group": "R-3", "property": "relaxed structure and formation energy", "method": {"name": "r²SCAN", "program": "dft", "known_error": "On oxides and halides in our tests, it missed measured formation enthalpies by 0.07 eV per atom and volumes by 1% on average. Its competing phases and elements may have used any of our builds. Put on one zero, their energies agreed within 0.13 meV per atom in nine of ten, but about one magnetic run in fifty ended in another state."}, "notes": ["A learned potential took the relaxation's first steps, and DFT finished it. No distortion of lower symmetry was looked for, except any that an order of spins or orbitals brings, so the crystal may be unstable against one.", "The values with spin–orbit coupling rest on a further run, with no atom moved and the spins started along c. All the others leave it out.", "The hull is built from a list of measured and predicted phases of these elements, in the same method. Most of those were relaxed by a learned potential and then loosely by DFT, which in a few left the potential's cell as it was.", "The states at the Fermi level are averaged over about 0.1 eV.", "Through its 9 O, Ba shares faces with 1 Sr and 1 Sb, edges with 6 Ba, 3 Sr and 3 Sb, and corners with 6 Ba. Through its 6 O, Sr shares faces with 2 Ba, edges with 6 Ba, and corners with 6 Sb. Through its 6 O, Sb shares faces with 2 Ba, edges with 6 Ba, and corners with 6 Sr.", "The formation energy is relative to bcc Ba, fcc Sr (ferromagnetic in r²SCAN, unlike the real metal; the moments lower that metal by about 8 meV per Sr atom), rhombohedral Sb and O₂ molecules.", "Our list of phases has no other structure of this formula, so none was compared.", "r²SCAN can give a metal moments that are too large, or that the real one lacks, and can choose the wrong order."], "caution": "Some of these results are doubtful; see the notes after them.", "values": {"formation_energy_eV_per_atom": -2.469, "energy_above_hull_meV_per_atom": 46, "cohesive_energy_eV_per_atom": 5.02, "band_gap_eV": 0.0, "states_at_fermi_level_per_eV_per_atom": 0.58, "unenhanced_sommerfeld_coefficient_mJ_per_K2_per_mol_of_atoms": 1.38, "density_g_per_cm3": 5.89, "volume_Å3_per_atom": 16.36, "magnetic_order": "ferromagnetic", "kind_of_order_is_decided_in_this_method": false, "net_moment_μB_per_formula_unit": 1.0, "formation_energy_with_spin_orbit_eV_per_atom": -2.465, "band_gap_with_spin_orbit_eV": 0.0, "states_at_fermi_level_with_spin_orbit_per_eV_per_atom": 0.58, "dimensions_of_bonding": 3, "is_polar": false, "nearest_neighbours_Å": {"Sb–O": 1.99, "Sr–O": 2.42, "Ba–O": 2.73}, "neighbours": {"Ba": "9 O (3 at 2.73, 3 at 2.98 and 3 at 3.16 Å) [3 more O at 3.48 Å]", "Sr": "6 O at 2.42 Å [SrO₆ octahedron, angles 87 to 93°]", "Sb": "6 O at 1.99 Å [SbO₆ octahedron]", "O": "1 Sb at 1.99 Å, 1 Sr at 2.42 Å and 3 Ba (1 at 2.73, 1 at 2.98 and 1 at 3.16 Å)"}, "shortest_distances_of_other_pairs_Å": {"Ba–Sb": 3.64, "Ba–Sr": 3.74}, "lowest_mixture_of_other_formulas": [{"formula": "Ba3SrSb2O9", "space_group": "P-1", "share_of_atoms": 0.75, "formation_energy_eV_per_atom": -2.54, "structure_is_from": "the Materials Project"}, {"formula": "BaO2", "space_group": "I4/mmm", "share_of_atoms": 0.15, "formation_energy_eV_per_atom": -2.087, "structure_is_from": "the Materials Project"}, {"formula": "SrO", "space_group": "Fm-3m", "share_of_atoms": 0.1, "formation_energy_eV_per_atom": -2.976, "structure_is_from": "the Materials Project"}], "energy_above_that_mixture_meV_per_atom": 46}, "structure": {"cell": {"a": 6.194, "c": 14.769}, "sites": [["Ba", "6c", 0, 0, 0.2535], ["Sr", "3a", 0, 0, 0], ["Sb", "3b", 0, 0, 0.5], ["O", "18f", 0.0388, 0.4586, 0.244]], "relaxed_in": "r²SCAN", "before_relaxation": {"source": "a calculated one from the Alexandria database", "space_group": "R-3", "cell": {"a": 6.261, "c": 14.971}, "sites": [["Ba", "6c", 0, 0, 0.2539], ["Sr", "3a", 0, 0, 0], ["Sb", "3b", 0, 0, 0.5], ["O", "18f", 0.0379, 0.458, 0.244]]}}, "notes_on_the_results": {"notes": ["A rougher run with slight opposed spins ended close enough in energy to parallel spins that those may not be the lowest, so the kind of order isn't decided.", "The crystal's carriers and moments are those of holes in its anions' p bands. A functional without exact exchange spreads such holes too far, and so can a hybrid on the same symmetric structure. A real crystal would probably trap them, on single anions or in bonds between two, and not be a magnetic metal."]}, "run_times": {"relaxation_and_ground_state": ["The learned potential PET-MAD, first guess at the structure, which DFT may not use (10 atoms): 13 s on 4 vCPUs (AMD EPYC).", "r²SCAN single point, 6 runs (10 atoms): from 7 s (5×5×5 k-mesh, light settings) to 22 s (8×8×8 k-mesh) on 4 vCPUs (AMD EPYC), summing to 76 s.", "r²SCAN single point, 6 runs (spin-polarised): from 6 s (20 atoms, 64 k-points, light settings) to 15 s (10 atoms, 5×5×5 k-mesh, light settings) on 16 vCPUs (AMD EPYC), summing to 65 s.", "r²SCAN relaxation (10 atoms, 6×6×6 k-mesh, spin-polarised, 5 steps): 15 s on 16 vCPUs (AMD EPYC).", "r²SCAN single point with band energies, 2 runs (10 atoms, 8×8×8 k-mesh, spin-polarised): 17 s (bands at 47 k-points) and 23 s (bands at 246 k-points) on 16 vCPUs (AMD EPYC).", "r²SCAN single point with density of states (10 atoms, 5×5×5 k-mesh, 10×10×10 k-mesh for the density of states, spin-polarised): 22 s on 16 vCPUs (AMD EPYC).", "r²SCAN+SOC single point with density of states (10 atoms, 5×5×5 k-mesh, 10×10×10 k-mesh for the density of states): 21 s on 16 vCPUs (AMD EPYC).", "Together these used 49 vCPU-minutes."]}}